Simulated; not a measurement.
{"formula": "Ba3Rh7P2", "space_group": "R-3m", "property": "optical response and colour of a metal", "method": {"name": "r²SCAN", "program": "dft", "known_error": "In our tests on 21 metals, its reflectance near 633 nm missed the measured one by 4 percentage points in the median, but by 19 to 28 in copper, TiN and AuAl₂, and in an earlier test by 38 in VN."}, "notes": ["The spectrum is that of independent particles, without local fields or spin–orbit coupling. The free electrons' damping isn't calculated, but taken as 0.1 eV. The transitions between bands are smeared by 0.1 eV, and their lifetimes, which would smooth peaks and dips, are left out.", "A reflectance is a flat surface's at normal incidence, and the colour is that of its mirror reflection in daylight. They and ε are means over polarisations. The film is free-standing and has that mean ε, and the sunlight is AM1.5G. The sphere is far smaller than the wavelength, and a value for a range is a mean over photon energy.", "The lowest plasmon is taken as the first energy at which ε₁ rises through zero with an ε₂ under 2, or under 5 if that zero is sharp. The strongest peak of energy loss can lie far higher. Over 8 eV ε₁ often grazes zero, so the plasmon can be many eV wide, and another zero could have counted. Its energy hasn't been tested against measurement."], "values": {"unscreened_plasma_energy_of_free_electrons_eV": 3.07, "least_unscreened_plasma_energy_over_polarisations_eV": 2.86, "polarisation_of_plasmon_and_onset": "along c", "lowest_plasmon_eV": 15.31, "interband_onset_eV": null, "reflectance_percent": {"450 nm": 47, "550 nm": 50, "633 nm": 51, "650 nm": 51}, "permittivity_at_633_nm": {"ε1": 0.88, "ε2": 18}, "interband_ε2": {"0.5 eV": 72, "0.75 eV": 42, "1 eV": 31, "1.25 eV": 23, "1.5 eV": 19, "2 eV": 17, "3 eV": 12, "5 eV": 6.6}, "colour_CIELAB": {"L*": 76, "a*": 0, "b*": 2, "C*": 2}, "sunlight_absorbed_by_an_opaque_piece_percent": 45, "daylight_through_a_10_nm_film_percent": 28, "width_of_hyperbolic_range_eV": 0.0, "absorption_of_a_small_sphere_in_water_um2_per_um3": {"400 to 700 nm": 17, "700 to 1350 nm": 6.1}, "mean_interband_ε2_from_800_to_2500_nm": 34}, "structure": {"cell": {"a": 5.84, "c": 23.48}, "sites": [["Ba", "3a", 0, 0, 0], ["Ba", "6c", 0, 0, 0.1439], ["Rh", "3b", 0, 0, 0.5], ["Rh", "18h", 0.1575, 0.8425, 0.3993], ["P", "6c", 0, 0, 0.3278]], "relaxed_in": "r²SCAN", "starting_structure": "a guess, made by putting other elements into another crystal's structure, and relaxing or resizing it with learned potentials"}, "ground_state": {"method": "r²SCAN", "program": "dft", "energy_above_hull_meV_per_atom": 0, "magnetic_order": "none"}, "notes_on_the_results": {"notes": ["The free electrons' plasma energy is 3.07 eV (2.9 across c and 3.4 along c). The plasmon is given for light polarised along c, where the crystal conducts best. That polarisation's ε₁ first rises through zero at 1.99 eV, but with an ε₂ of 12 that is too damped to count as a plasmon. The lowest zero that is sharp, or has little loss, is the plasmon at 15.31 eV.", "For light polarised along c, the ε₂ of the transitions between bands is already over 1 at 0.3 eV, the lowest energy that is looked at, so no onset is given. A clear window, in which it stays under 1 just above the plasmon, is looked for only where the plasmon lies under 5 eV.", "At 633 nm, by axis, ε is 1.5 + 20i across c and −0.38 + 12i along c. Depending on the polarisation, it reflects 53% across c and 46% along c, a contrast of 6 points by the unrounded values.", "The absorption of a small sphere of it in water has no strong, clear peak between 0.5 and 5 eV, but rises to 68 μm² per μm³ by 5 eV. The sphere's plasmon needs ε₁ near −3.5 and a small ε₂.", "From 6.75 eV to 8 eV, the highest that is looked at, ε₁ is negative for one polarisation and positive for another, and that is the widest of several such stretches. But to count as hyperbolic it has to be larger in size than ε₂ in both, and no such range is 0.05 eV wide. Within that stretch it comes nearest at 7.92 eV, where ε is 0.90 + 3.7i across c and −0.94 + 4.2i along c."]}, "run_times": {"this_property": ["r²SCAN single point with independent-particle optics (12 atoms, 320 k-points, 198 bands, k·p interpolation between the k-points): 2.4 min on 4 vCPUs (AMD EPYC)."]}}